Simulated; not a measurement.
{"formula": "NaPb2IrO6", "space_group": "R3", "property": "Bader charges", "method": {"name": "r²SCAN, with Bader's analysis of the density", "program": "our DFT code", "known_error": "In our tests on over 100 crystals, our DFT code's and VASP's mean charges of an element differed by 0.01 e in the median, and by about 0.3 e at most, in perchlorates, where our DFT code's match a calculation with all the electrons."}, "notes": ["Sites are numbered by element in the order of the structure's list, and are given only where an element's atoms differ by 0.05 e or more.", "A Bader charge is not an oxidation state: in a salt it's usually smaller, and in an alloy it also counts how the atoms share the space.", "Our own script averages the atoms' charges, and gives any maximum of the density on a bond between two like atoms of a non-metal or metalloid to those atoms.", "Electrons between the atoms, as in an electride, count as an atom's unless the density has a maximum there.", "The values leave out spin–orbit coupling.", "The remaining notes are on the crystal's structure and ground state.", "Without a U, r²SCAN can turn an insulating oxide or halide with moments into a metal.", "The magnetic orders were compared without spin–orbit coupling, which is strong on Ir, and can change which is lowest.", "r²SCAN can give a metal moments that are too large, or that the real one lacks, and can choose the wrong order."], "values": {"mean_charges_e": {"Na": 0.88, "Pb": 1.65, "Ir": 2.11, "O": -1.05}, "charges_of_unlike_sites_e": {"Pb1": 1.75, "Pb2": 1.55}, "mean_basin_volumes_Å3": {"Na": 7.7, "Pb": 18.9, "Ir": 10.9, "O": 13.5}}, "structure": {"cell": {"a": 5.673, "c": 14.799}, "sites": [["Na", "3a", 0, 0, 0], ["Pb", "3a", 0, 0, 0.2151], ["Pb", "3a", 0, 0, 0.7314], ["Ir", "3a", 0, 0, 0.5153], ["O", "9b", 0.0228, 0.7412, 0.5957], ["O", "9b", 0.0783, 0.3528, 0.1118]], "relaxed_in": "r²SCAN", "starting_structure": "a calculated one from the Alexandria database"}, "ground_state": {"method": "r²SCAN", "program": "our DFT code", "energy_above_hull_meV_per_atom": 38, "magnetic_order": "antiferromagnetic"}, "notes_on_the_results": {"notes": ["The remaining notes are on the crystal's structure and ground state.", "Another structure of this formula, one built by analogy with a form of NaSr₂IrO₆, in space group P2_1/c, lies 14 meV per atom below the crystal.", "Spin–orbit coupling takes the ground state's density of states at the Fermi level from 0.23 to 0.37 per eV per atom.", "Spin–orbit coupling takes the ground state's largest spin moment from 0.60 to 0.33 μB."]}, "run_times": {"this_property": ["Our DFT code, r²SCAN single point with Bader charges (20 atoms, 392 k-points, spin-polarised): 70 s on 16 vCPUs (Intel Xeon)."]}}